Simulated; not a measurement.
{"formula": "Cu3NbTe4", "space_group": "P-43m", "property": "surface energy and band edges", "of": {"face": "(1 0 0)", "termination": "half a plane of Cu, with 2 Te at 1.42 Å beneath it as cut"}, "method": {"name": "r²SCAN+rVV10 on a slab, with HSE06 for the band edges that are marked so", "program": "dft", "known_error": "In our tests on ten faces, ionisation energies were on average 0.4 eV off in HSE06 and 0.8 in r²SCAN, and up to 1.1 and 1.7 too low (MgO), and seven faces' affinities 0.3 and 0.4 eV off on average, and up to 0.9 and 1.2; the surface energy is untested."}, "notes": ["The cut leaves half of one plane on each side, and a face that ends in a whole plane can have very different values.", "The cut breaks 5.7 Cu–Te (2.59 Å) bonds per nm², besides 2.9 Cu–Nb (2.95 Å) contacts, for the two new faces together.", "The slab is bare and stoichiometric. A learned potential (PET-OMat) chose its cut and starting positions, from which r²SCAN+rVV10 relaxed it, with its middle held. A reconstruction may have been missed.", "The values leave out spin–orbit coupling.", "The remaining notes are on the crystal's structure and ground state.", "r²SCAN+rVV10 puts Cu's and Ag's filled d levels too high, so such a compound's gap is typically 0.6 to 1.1 eV too narrow, and can close."], "caution": "Some of these results are doubtful; see the notes after them.", "values": {"surface_energy_J_per_m2": 0.56, "ionisation_energy_eV": 4.54, "electron_affinity_eV": 3.47, "ionisation_energy_hse06_eV": 4.77, "electron_affinity_hse06_eV": 3.25, "gap_at_face_eV": 1.07, "tensile_surface_stress_averaged_over_directions_N_per_m": 0.0, "outer_atoms_move_out_from_slab_middle_A": {"Cu": -0.36}}, "structure": {"cell": {"a": 5.906}, "sites": [["Cu", "3c", 0, 0.5, 0.5], ["Nb", "1b", 0.5, 0.5, 0.5], ["Te", "4e", 0.2408, 0.2408, 0.2408]], "relaxed_in": "r²SCAN+rVV10", "starting_structure": "a calculated one from the Materials Project", "slab": {"atoms": 64, "thickness_A": 23.6, "surface_cell": {"a": 8.35, "b": 8.35, "gamma": 90.0}}}, "ground_state": {"method": "r²SCAN+rVV10", "program": "dft", "energy_above_hull_meV_per_atom": 0, "magnetic_order": "none"}, "notes_on_the_results": {"notes": ["Another cut of this face, which the learned potential puts about as low or lower, wasn't calculated to the end or failed a check."]}, "run_times": {"this_property": ["The learned potential PET-OMat, first guess at the structure, which DFT may not use (8 atoms): 9 s on 4 vCPUs (Intel Xeon).", "The learned potential PET-OMat, screening and relaxations of candidate slabs, 3 runs (at most 128 atoms): from 50 s (1 face) to 2.1 min (8 faces) on 16 vCPUs, summing to 4.0 min.", "r²SCAN+rVV10 single point, 12 runs: from 9 s (8 atoms, 80 k-points) to 9.8 min (40 atoms, 49 k-points, cell with vacuum) on 4 vCPUs, summing to 23 min.", "r²SCAN+rVV10 relaxation in a fixed cell, 2 runs (4 k-points, cell with vacuum, 5 steps): 1.9 min (64 atoms) and 2.4 min (48 atoms) on 4 vCPUs.", "r²SCAN+rVV10 single point with band energies (64 atoms, 9 k-points, bands at 10 k-points, cell with vacuum): 5 s on one H100 GPU.", "r²SCAN+rVV10 single point with band energies (8 atoms, 32 k-points, bands at 1 k-point): 3 s on 4 vCPUs (AMD EPYC 9R45).", "HSE06 single point with band energies (8 atoms, 5×5×5 k-mesh, bands at 5 k-points): 33 s on 16 vCPUs (AMD EPYC).", "r²SCAN+rVV10 single point with band energies (8 atoms, 5×5×5 k-mesh, bands at 1 k-point): 9 s on 4 vCPUs (AMD EPYC).", "r²SCAN+rVV10 single point with band energies, 2 runs (40 atoms, cell with vacuum): 79 s (49 k-points, bands at 7 k-points) and 1.9 min (12 k-points, bands at 29 k-points) on 16 vCPUs (AMD EPYC).", "r²SCAN+rVV10 single point, 3 runs (cell with vacuum): from 31 s (24 atoms, 6 k-points) to 41 s (48 atoms, 4 k-points) on 4 vCPUs (AMD EPYC), summing to 1.9 min.", "r²SCAN+rVV10 single point, 4 runs (cell with vacuum): from 22 s (24 atoms, 12 k-points) to 55 s (40 atoms, 49 k-points) on 16 vCPUs (AMD EPYC), summing to 2.3 min.", "HSE06 single point, 3 runs (cell with vacuum): from 80 s (24 atoms, 6 k-points) to 2.0 min (48 atoms, 4 k-points) on 16 vCPUs (AMD EPYC), summing to 5.1 min.", "r²SCAN+rVV10 relaxation in a fixed cell, 5 runs (cell with vacuum): from 18 s (24 atoms, 4 k-points, 5 steps) to 48 s (40 atoms, 25 k-points, 4 steps) on 16 vCPUs (AMD EPYC), summing to 2.5 min.", "Together these used 6.7 vCPU-hours and 5 s of an H100.", "These runs were for 4 cuts of its faces together."]}}